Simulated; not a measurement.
{"formula": "SmYO2Br2", "space_group": "P4mm", "property": "effective masses", "method": {"name": "r²SCAN+rVV10 without spin–orbit coupling or phonons, as the bare bands' conductivity masses, averaged over each edge's carriers at 300 K", "program": "Our DFT code and BoltzTraP2 26.3.1", "known_error": "We have no test with 4f electrons in the core, and in our tests against HSE06 with spin–orbit coupling, r²SCAN's mean masses were 8% off for the electrons of 12 semiconductors and 13% off for the holes of nine, which were mostly too light."}, "notes": ["A carrier's mass is the harmonic mean over directions.", "The distance to the next band is the least at one k-point, among the states within 0.1 eV of the edge.", "Real 4f levels, which are left out, can lie within the gap, and then take the place of a band edge.", "The remaining notes are on the crystal's structure and ground state.", "Sm is calculated as trivalent, with its 4f electrons held in the core, so their moment and levels are left out. Its PAW file is pslibrary's, regenerated with an added f projector that was set by agreement with VASP.", "Sm's empty 4f level may really lie below the conduction band, and narrow the gap.", "The gap in r²SCAN+rVV10 is usually too narrow, unless a real 4f level lies inside it."], "structure": {"cell": {"a": 3.883, "c": 8.111}, "sites": [["Sm", "1a", 0, 0, 0], ["Y", "1b", 0.5, 0.5, 0.2835], ["O", "2c", 0.5, 0, 0.1481], ["Br", "1a", 0, 0, 0.4841], ["Br", "1b", 0.5, 0.5, 0.804]], "relaxed_in": "r²SCAN+rVV10", "starting_structure": "a calculated one from the Open Quantum Materials Database"}, "values": {"electron_mass_mₑ": 0.67, "electron_masses_by_direction_mₑ": {"in the ab plane": 0.57, "along c": 1.1}, "electron_density_of_states_mass_mₑ": 0.69, "effective_density_of_conduction_states_at_300_K_per_cm3": 1.4e+19, "conduction_bottom_at": "Γ", "distance_to_the_next_conduction_band_eV": 0.44, "hole_mass_mₑ": 1.8, "hole_masses_by_direction_mₑ": {"in the ab plane": 2.2, "along c": 1.4}, "hole_density_of_states_mass_mₑ": 2.0, "effective_density_of_valence_states_at_300_K_per_cm3": 7.3e+19, "valence_top_at": "Γ", "distance_to_the_next_valence_band_eV": 0.05}, "ground_state": {"method": "r²SCAN+rVV10", "program": "our DFT code", "energy_above_hull_meV_per_atom": 4, "magnetic_order_without_4f_moments": "none"}, "run_times": {"this_property": ["Our DFT code, r²SCAN+rVV10 single point with band energies, 3 runs (6 atoms, 72 k-points): from 9 s (bands at 11 k-points) to 24 s (bands at 205 k-points) on 4 vCPUs (Intel Xeon), summing to 47 s.", "Our DFT code, r²SCAN+rVV10 single point with band energies, 3 runs (6 atoms, 72 k-points): from 6 s (bands at 221 k-points) to 12 s (bands at 320 k-points) on 16 vCPUs, summing to 29 s.", "BoltzTraP2, band interpolation and Boltzmann transport (6 atoms, 6 bands, 461 irreducible k-points): 22 s on 4 vCPUs (AMD EPYC).", "Together these used 12 vCPU-minutes."]}}